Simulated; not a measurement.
{"formula": "Mg4CuIn", "space_group": "C2/c", "property": "optical response and colour of a metal", "method": {"name": "r²SCAN", "program": "dft", "known_error": "In our tests on 21 metals, its reflectance near 633 nm missed the measured one by 4 percentage points in the median, but by 19 to 28 in copper, TiN and AuAl₂, and in an earlier test by 38 in VN."}, "notes": ["The spectrum is that of independent particles, without local fields or spin–orbit coupling. The free electrons' damping isn't calculated, but taken as 0.1 eV. The transitions between bands are smeared by 0.1 eV, and their lifetimes, which would smooth peaks and dips, are left out.", "A reflectance is a flat surface's at normal incidence, and the colour is that of its mirror reflection in daylight. They and ε are means over polarisations. The film is free-standing and has that mean ε, and the sunlight is AM1.5G. The sphere is far smaller than the wavelength, and a value for a range is a mean over photon energy.", "The lowest plasmon is taken as the first energy at which ε₁ rises through zero with an ε₂ under 2, or under 5 if that zero is sharp. The strongest peak of energy loss can lie far higher. Over 8 eV ε₁ often grazes zero, so the plasmon can be many eV wide, and another zero could have counted. Its energy hasn't been tested against measurement."], "values": {"unscreened_plasma_energy_of_free_electrons_eV": 5.53, "least_unscreened_plasma_energy_over_polarisations_eV": 5.01, "polarisation_of_plasmon_and_onset": "in the direction in which the crystal conducts best", "lowest_plasmon_eV": 11.24, "interband_onset_eV": null, "reflectance_percent": {"450 nm": 81, "550 nm": 81, "633 nm": 80, "650 nm": 79}, "permittivity_at_633_nm": {"ε1": -26, "ε2": 21}, "interband_ε2": {"0.5 eV": 138, "0.75 eV": 79, "1 eV": 62, "1.25 eV": 43, "1.5 eV": 36, "2 eV": 20, "3 eV": 6.0, "5 eV": 1.6}, "plasmonic_quality_−ε1/ε2_at_633_nm": 1.2, "colour_CIELAB": {"L*": 92, "a*": 0, "b*": -1, "C*": 1}, "sunlight_absorbed_by_an_opaque_piece_percent": 19, "daylight_through_a_10_nm_film_percent": 18, "width_of_hyperbolic_range_eV": 0.0, "absorption_of_a_small_sphere_in_water_um2_per_um3": {"400 to 700 nm": 8.4, "700 to 1350 nm": 2.2}, "mean_interband_ε2_from_800_to_2500_nm": 65}, "structure": {"cell": {"a": 8.06, "b": 12.456, "c": 5.257, "beta": 109.62}, "sites": [["Mg", "8f", 0.1103, 0.1737, 0.0603], ["Mg", "8f", 0.2137, 0.4174, 0.3535], ["Cu", "4e", 0, 0.002, 0.25], ["In", "4e", 0, 0.6251, 0.25]], "relaxed_in": "r²SCAN", "starting_structure": "a calculated one from the Alexandria database"}, "ground_state": {"method": "r²SCAN", "program": "dft", "energy_above_hull_meV_per_atom": 26, "magnetic_order": "none"}, "notes_on_the_results": {"notes": ["The free electrons' plasma energy is 5.53 eV (5.9 nearly perpendicular to the bc plane, 5.7 at 5° from c and 5.0 along b). The plasmon is given for light polarised in the direction in which the crystal conducts best. With the transitions between bands, the lowest plasmon lies at 11.24 eV, where that polarisation's ε₁ rises through zero and ε₂, with the free electrons' part, is 0.27.", "For light polarised in the direction in which the crystal conducts best, the ε₂ of the transitions between bands is already over 1 at 0.3 eV, the lowest energy that is looked at, so no onset is given. A clear window, in which it stays under 1 just above the plasmon, is looked for only where the plasmon lies under 5 eV.", "At 633 nm, depending on the polarisation, the reflectance runs from 78 to 82%, a contrast of 4 points.", "The absorption of a small sphere of it in water has no strong, clear peak between 0.5 and 5 eV, but rises to 252 μm² per μm³ by 5 eV. The sphere's plasmon needs ε₁ near −3.5 and a small ε₂."]}, "run_times": {"this_property": ["r²SCAN single point with independent-particle optics (12 atoms, 288 k-points, 145 bands, k·p interpolation between the k-points): 55 s on 16 vCPUs (AMD EPYC)."]}}